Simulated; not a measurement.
{"formula": "YPd2Si2", "space_group": "I4/mmm", "property": "shifts of the vibrations at Γ with pressure", "method": {"name": "harmonic modes at Γ, from force constants by perturbation theory in r²SCAN, in cells with 2% less and more volume, with the shape and atoms relaxed", "program": "The DFT code, with our own scripts for the modes and their slopes", "known_error": "In our only test on a metal, Sb, the slope was nearly twice the measured one, while in 14 insulators without moments, half of 62 measured slopes, all under 10 cm⁻¹ per GPa, were met within 0.4."}, "notes": ["A Grüneisen parameter is −d ln ν/d ln V, and a slope is that times the frequency over the bulk modulus, both at zero pressure and 0 K.", "In our tests, two codes' Grüneisen parameters differed by up to 0.15 for lines above 170 cm⁻¹, and mostly by up to 0.4 for those from 90 to 150, and none under 90 was compared. For a line near 90 cm⁻¹ that pressure softens fast, they were −5.9 and −4.4.", "In our tests on 20 non-magnetic metals in r²SCAN, 1.5 times the k-points along each axis changed the highest line's Grüneisen parameter by 3% or less in 18, and by 10 and 14% in the other two.", "The k-points can move a metal's low modes far: in our tests a denser mesh raised one by half in one metal, and made a large imaginary one real in another."], "caution": "Some of these results are doubtful; see the notes after them.", "values": {"highest_mode_slope_cm-1_per_GPa": 7.5, "highest_mode_gruneisen_parameter": 2.37, "least_gruneisen_parameter_of_modes_from_50_cm-1": 1.3, "modes": [{"frequency_cm-1": 104, "symmetry": "B1g", "allowed_in": "Raman", "gruneisen_parameter": 1.3, "slope_cm-1_per_GPa": 1.0, "kinetic_energy_and_motion": "Pd 100%"}, {"frequency_cm-1": 134, "symmetry": "Eu", "allowed_in": "infrared", "gruneisen_parameter": 2.3, "slope_cm-1_per_GPa": 2.3, "kinetic_energy_and_motion": "Y 71%, Pd 29%"}, {"frequency_cm-1": 136, "symmetry": "Eg", "allowed_in": "Raman", "gruneisen_parameter": 2.9, "slope_cm-1_per_GPa": 2.8, "kinetic_energy_and_motion": "Pd 88%"}, {"frequency_cm-1": 159, "symmetry": "A2u", "allowed_in": "infrared", "gruneisen_parameter": 2.2, "slope_cm-1_per_GPa": 2.5, "kinetic_energy_and_motion": "Y 75%, Pd 22%"}, {"frequency_cm-1": 272, "symmetry": "A2u", "allowed_in": "infrared", "gruneisen_parameter": 1.64, "slope_cm-1_per_GPa": 3.2, "kinetic_energy_and_motion": "Si 81%, Pd 18%; stretches Pd–Si"}, {"frequency_cm-1": 291, "symmetry": "Eu", "allowed_in": "infrared", "gruneisen_parameter": 1.9, "slope_cm-1_per_GPa": 4.0, "kinetic_energy_and_motion": "Si 84%; stretches Pd–Si"}, {"frequency_cm-1": 301, "symmetry": "Eg", "allowed_in": "Raman", "gruneisen_parameter": 1.48, "slope_cm-1_per_GPa": 3.2, "kinetic_energy_and_motion": "Si 88%; stretches Pd–Si"}, {"frequency_cm-1": 439, "symmetry": "A1g", "allowed_in": "Raman", "gruneisen_parameter": 2.37, "slope_cm-1_per_GPa": 7.5, "kinetic_energy_and_motion": "Si 100%; stretches Si–Si and Pd–Si"}], "bulk_modulus_GPa": 139, "percent_change_of_axes_for_1_percent_of_volume": {"a": 0.43, "c": 0.14}}, "structure": {"cell": {"a": 4.137, "c": 9.916}, "sites": [["Y", "2a", 0, 0, 0], ["Pd", "4d", 0, 0.5, 0.25], ["Si", "4e", 0, 0, 0.3828]], "relaxed_in": "r²SCAN", "starting_structure": "a calculated one from the Materials Project"}, "ground_state": {"method": "r²SCAN", "program": "dft", "energy_above_hull_meV_per_atom": 0, "magnetic_order": "none"}, "notes_on_the_results": {"notes": ["If it's really a metal, free electrons largely hide the infrared lines.", "A separate calculation of its harmonic spectrum, by frozen waves, found no imaginary mode at its own wavevectors."]}, "run_times": {"this_property": ["r²SCAN relaxation in a fixed cell, 3 runs (5 atoms, 1,125 k-points): from 11 s to 14 s (both of those: 2 steps) on 4 vCPUs (AMD EPYC), summing to 38 s.", "r²SCAN relaxation in a fixed cell, 2 runs (5 atoms, 1,125 k-points): 5 s (1 step) and 9 s (3 steps) on 16 vCPUs (AMD EPYC).", "r²SCAN DFPT Γ-point phonons with their ground state, 3 runs (5 atoms, 1,125 k-points): 78 to 87 s each on 16 vCPUs (AMD EPYC), summing to 4.2 min.", "Together these used 73 vCPU-minutes."]}}